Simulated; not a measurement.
{"film": "amorphous In–Zn oxide (In:Zn = 1:3)", "defect": "one F in place of an O", "series": "F atoms in place of O in amorphous In–Zn oxide (In:Zn = 1:3), from site to site", "method": "Plane-wave PAW DFT in our DFT code, at the one k-point (¼, ¼, ¼) and at the film's own fixed lattice. r²SCAN found the structures, with the middle of a smooth cutoff at 330 eV in the searches and then at 540 eV. HSE06, DD-PBE0 and HISS are single points at those structures, at 510 eV. DD-PBE0 has 1/ε∞ = 0.252 of exact exchange, by the film's calculated ε∞, and HISS is a double range-separated hybrid. An even number of electrons was relaxed without spin, and then tested for a lower magnetic state in r²SCAN, but not in the hybrids. \"HSE06, relaxed\" is no single point, but has each structure converged again in HSE06. At each charge DFT relaxed starting structures about the site. Where a first round of those gave a form of the wanted sort, with an even number of electrons, a learned potential proposed more. The lowest form of that sort was taken, which needn't be the lowest in the cell. Where hops were searched, it then settled, step by step, into any lower minimum that it reaches with its charge kept, either over less than 0.2 eV or, if that minimum is no hop away, by a way no higher than its lowest hop. The film wasn't annealed about it. At +1 it's the ion F⁻ at the chosen O's site, or within 2.5 Å of it. At −1, r²SCAN searched for a form that traps two further electrons on metals, of which one lies within 4.2 Å of that site or of the ion. Where there is none, or the level (+1/−1) lies over the conduction edge, it's a shallow donor as far as this search shows, and any such trap is at most metastable. Its starts had the ion at or beside its site, so that form and level are for an ion that has had no time to diffuse away. Parting into a neutral vacancy and a distant ion is often lower, and is estimated apart, where both were calculated. That adds the vacancy's formation energy to that of the added ion that is its cell's lowest in r²SCAN, with no interaction or barrier. Charge 0 wasn't searched, since all three traps of one electron that we tested gave it to the band in a larger cell. A formation energy has the Fermi level at the same method's conduction edge, counts F from ½F₂ and O from ½O₂ at rest, and has Kumagai and Oba's correction for a charge's images. A level (q/q′) is the Fermi level at which those charges' lowest forms tie. Unless they say otherwise, levels are counted from the same method's conduction edge in the perfect cell, with its atoms at rest, so a positive one is in the band. The valence edge is that cell's highest filled level, and a level under it means that the holes would rather be in the band. Two charges' forms may lie at different places, and what is calculated from both then includes the energy of that move. The edges are from a 2×2×2 mesh through Γ. Electrons that spread over more than a quarter of the atoms are the band's, and give no value. Atoms' charges and spins, lengths and harmonic wavenumbers are r²SCAN's, the last with all but the defect's own atoms held. A free energy adds the ideal gases, those atoms' modes and an O₂'s spin states, less the chosen O's three modes for each O of the film that those atoms include or replace, and no other change in the film's vibrations or edges. To see whether the glass itself had relaxed, each of r²SCAN's forms was undone and relaxed, which can miss a gain. A form one hop away wasn't, and may include one. It's the end of a hop that was recorded, and others may end lower. In, Ga and Zn count as bonded to O, F or N within 2.65, 2.35 and 2.5 Å, and to Cl within 0.35 more. Two anions are bonded within 2.1 Å, or 2.3 with Cl. A metal's count of O leaves out an added O₂. Its bond to O is broken or made if it passes that length by 0.15 Å on both sides. Coordinates are in Å from the middle of the defect's anions, or from the O that has most of a lone hole, as are a form's distances to the chosen site and to other forms. The film's change leaves out any atom that is added or taken out, with its bonds.", "film's_making": "The film is modelled by 7 cubic, periodic and stoichiometric cells of 153 atoms, with no surface and no hydrogen of their own. A learned potential cooled each from a melt, at 30 K/ps from 1,900 to 700 K, at no pressure. Most compositions were cooled more slowly, but those like this one then tend to crystallise. 3 more of this film's cells were dropped for beginning to crystallise. r²SCAN relaxed the cells to zero pressure, though a cube keeps a shear stress of about 1 GPa, and aged them: it put a vacancy (neutral, and +2) or a proton at each O, or a hydride beside each metal atom, relaxed, undid that and relaxed again, and kept any form that was over 0.04 eV lower with no O–O or metal–metal bond. A wider search can still find lower ones. A sputtered or ALD film isn't made so, and its structure may differ.", "known_errors": "At 30 sites of ten such defects in three compositions, r²SCAN's search was repeated with up to twice the starts and other random shakes. Of their 55 forms, 51 kept their energy within 0.05 eV. The other four differed by 0.3 to 0.5 eV (20 to 35% of r²SCAN's mean gap), two each way, so a search can miss a lower form. The two that fell were among the five traps beside F or Cl, so the level (+1/−1) may well be too high, there by 0.15 eV. In cells four times as large, relaxed again in r²SCAN at the lower cutoff and with no new search, 55 formation energies moved by 0.13 eV, and 39 levels by 0.12 (root mean squares; both about 9% of that gap). Those of charged added O, of two holes and of two trapped electrons moved by up to 0.5. At the same structures, 16 r²SCAN levels differed in VASP by 0.04 eV, and 47 formation energies by 0.08 (root mean squares; 3 and 6% of that gap). From each method's conduction edge, 27 two-electron levels of added O, and of N, F or Cl in an O's place, lay on average 0.60 eV higher in r²SCAN than in the RPA with G₀W₀'s edge, and 0.42 higher in HSE06 (20 and 14% of G₀W₀'s gap). DD-PBE0's and HISS's differed from the RPA's by 2 and 4% of it (root mean squares).", "lab_check": "No energy or level of this defect in an amorphous film was compared with a measurement, so those and their trends with composition are unchecked. In crystals, the enthalpies of making ZnF₂ and GaF₃ from their metals' oxides and F₂, with O₂ given off, were compared with measured ones, at 298 K and with r²SCAN's harmonic modes. HSE06's were 2.5% off (0.05 eV for each F; a root mean square), within our bar of 0.2 eV, r²SCAN's and DD-PBE0's 3%, and HISS's 6%. In crystalline In₂O₃ and ZnO, r²SCAN's search found no form that traps further electrons. That agrees with measured films of In₂O₃ and (Mg,Zn)O, in which F is a shallow donor, though most of their F gives no carrier. HSE06's gap of amorphous InGaZnO₄ is 21% under measured ones, and DD-PBE0's and HISS's are 8 to 9% over.", "cell": {"atoms": "In18 Zn54 O81", "side_Å": 12.4, "film's_density_g/cm³": 6.03}, "site": "cell 5, site 72 (Zn4), an O that was chosen at random, apart from its cell's others", "that_O_in_the_perfect_film": {"its_metals_(and_how_many_O_each_has)": "Zn at 1.96 Å (4 O), Zn at 1.96 Å (4 O), Zn at 2.00 Å (4 O), Zn at 2.05 Å (4 O)", "Bader_charge_e": -1.28, "electron's_potential_energy_over_the_mean_at_O_eV": -0.13, "atoms_within_3.5_Å_of_it_xyz": "O 0.00 0.00 0.00; Zn 1.36 -0.23 1.39; Zn -1.88 0.26 0.52; Zn 0.84 1.37 -1.19; Zn 0.48 -1.74 -0.97; O 1.09 -0.73 -2.54; O 1.90 -2.37 0.21; O 1.02 3.03 0.03; O -2.33 -1.19 1.96; O -3.09 0.78 -0.96; O 0.93 -1.33 2.96; O -0.25 1.87 -2.83; O 3.35 0.03 0.86; O -2.37 1.70 1.89; O 1.83 1.26 2.70"}, "cell's_gap_eV": {"r²SCAN": 1.01, "HSE06": 2.14, "DD-PBE0": 2.84, "HISS": 3.02, "HSE06, relaxed": 2.17}, "calculated_static_permittivity_in_the_correction": 13.3, "charges": [{"charge": "+1", "starting_structures": "25", "it_is": "a fluoride ion", "its_anions": [{"atom": "F", "its_metals_(and_how_many_O_each_has)": "Zn at 2.08 Å (3 O), Zn at 2.18 Å (4 O), Zn at 2.20 Å (4 O), Zn at 2.36 Å (3 O)", "Bader_charge_e": -0.8}], "from_the_chosen_site_Å": 0.12, "film's_change": {"furthest_move": "O by 0.68 Å", "move_over_0.5_Å": "1 O", "bonds_broken": "1 In–O", "bonds_made": "1 In–O"}, "atoms_within_3.5_Å_xyz": "F 0.00 0.00 0.00; Zn -2.01 0.18 0.51; Zn 1.03 1.33 -1.39; Zn 1.68 -0.55 1.32; Zn 0.61 -1.94 -1.19; O 1.18 -0.61 -2.46; O 1.89 -2.24 0.19; O 1.10 2.91 -0.10; O -2.25 -1.24 1.90; O -3.01 0.75 -1.04; O 1.95 1.12 2.46; O -2.31 1.67 1.84; O 0.99 -1.41 2.93; O -0.17 1.84 -2.93", "its_own_atoms'_wavenumbers_cm⁻¹": [292, 222, 174], "formation_energy_eV": {"r²SCAN": -1.18, "HSE06": -0.96, "DD-PBE0": -0.65, "HISS": -0.6, "HSE06, relaxed": -0.93}, "of_which_the_images'_correction_in_r²SCAN_eV": 0.11, "to_add_for_a_free_energy_eV": {"against": "1 bar of F₂ and 0.2 bar of O₂", "100 °C": -0.09, "250 °C": -0.12, "400 °C": -0.16}}, {"charge": "−1", "starting_structures": "29, of which 29 shared their charge with a band, or had no bond to hold it", "no_form": "r²SCAN found none here, and the hybrids weren't tried."}], "levels_from_the_conduction_edge_eV": "None was found: in r²SCAN no form kept further electrons at the defect, so there it's probably a shallow donor.", "formation_energy_of_this_site's_bare_vacancy,_before_any_settling_elsewhere,_by_charge_eV": {"+2": {"r²SCAN": 3.61, "HSE06": 3.92, "DD-PBE0": 4.56, "HISS": 4.98, "HSE06, relaxed": 3.96}, "0": {"r²SCAN": 4.08, "HSE06": 3.91, "DD-PBE0": 3.93, "HISS": 4.34, "HSE06, relaxed": 3.9}}, "energy_of_filling_it_from_½F₂,_with_electrons_at_the_conduction_edge_eV": {"from charge 0 to +1": {"r²SCAN": -5.26, "HSE06": -4.87, "DD-PBE0": -4.58, "HISS": -4.94, "HSE06, relaxed": -4.84}, "from charge +2 to +1": {"r²SCAN": -4.8, "HSE06": -4.89, "DD-PBE0": -5.21, "HISS": -5.58, "HSE06, relaxed": -4.9}}, "if_it_parts_into_that_vacancy_and_a_distant_ion": {"added_ions_compared_in_this_cell": 2, "formation_energy_of_the_lowest_at_−1_eV": {"r²SCAN": -2.89, "HSE06": -2.82, "DD-PBE0": -3.15, "HISS": -3.42, "HSE06, relaxed": -2.84}, "its_sum_with_the_neutral_vacancy's_eV": {"r²SCAN": 1.19, "HSE06": 1.09, "DD-PBE0": 0.78, "HISS": 0.92, "HSE06, relaxed": 1.06}, "level_(+1/−1)_with_that_sum,_from_the_conduction_edge_eV": {"r²SCAN": 1.19, "HSE06": 1.02, "DD-PBE0": 0.71, "HISS": 0.76, "HSE06, relaxed": 1.0}}, "note_on_the_runs": "A run of rough relaxations has up to four, with the time of all and the steps of the longest.", "run_times": ["rough r²SCAN relaxations of a search, in our DFT code, 23 runs (153 atoms): 66 to 1,443 s each on 4 vCPUs (AMD EPYC, Intel Xeon).", "relaxations with a learned potential, and not DFT (153 atoms): 5 s on one shared H100.", "r²SCAN relaxation and single point, in our DFT code, 3 runs (153 atoms): 191 to 557 s each on 8 vCPUs (AMD EPYC, Intel Xeon).", "single points in HSE06, DD-PBE0, HISS, with the search for lower states, in our DFT code (153 atoms): 783 s on 16 vCPUs (AMD EPYC).", "HSE06 relaxation and single point, in our DFT code (153 atoms): 465 s on 16 vCPUs (AMD EPYC).", "r²SCAN force constants by finite differences, in our DFT code, 2 runs (153 atoms): 135 to 314 s each on 8 vCPUs (AMD EPYC, Intel Xeon).", "the molecule F₂ in each method, with its modes, in our DFT code (2 atoms): 129 s on 8 vCPUs (AMD EPYC).", "the molecule O₂ in each method, in our DFT code (2 atoms): 72 s on one H200.", "rough r²SCAN relaxations of a search, in our DFT code (153 atoms): 53 s on 8 vCPUs (AMD EPYC).", "single points in HSE06, DD-PBE0, HISS, with the search for lower states, in our DFT code (153 atoms): 40 s on one H200.", "HSE06 relaxation and single point, in our DFT code (153 atoms): 17 s on one H200.", "single points in r²SCAN, HSE06, DD-PBE0, HISS, with the search for lower states, in our DFT code (153 atoms): 93 s on one H200.", "single points in HSE06, with the search for lower states, in our DFT code (153 atoms): 32 s on one H200."]}